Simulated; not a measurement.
{"formula": "Sc4Ir3Zn", "space_group": "I4/mmm", "property": "plasma frequency and Fermi velocity", "method": {"name": "r²SCAN", "program": "The DFT code and BoltzTraP2 26.3.1", "known_error": "In our tests on 28 metals, its plasma frequencies missed the measured ones by 13% in the median and were mostly too high, most of all in the magnets Fe and FeSn, at 1.7 and 2.6 times the measured."}, "notes": ["BoltzTraP2 interpolated the bands from 153 irreducible k-points. The sums over the Fermi surface are at 300 K, without spin–orbit coupling. The plasma frequency is Drude's, unscreened. All electrons are taken to have one mean free path λ, which isn't calculated. Correlations that make electrons heavier are left out."], "values": {"plasma_frequency_eV": 3.68, "rms_fermi_velocity_1e5_m_per_s": 4.62, "resistivity_times_mean_free_path_1e-16_ohm_m2": 18.1, "lowest_plasma_frequency_eV": 3.54, "highest_plasma_frequency_eV": 3.94, "resistivity_times_mean_free_path_along_best_axis_1e-16_ohm_m2": 15.7, "resistivity_times_mean_free_path_along_worst_axis_1e-16_ohm_m2": 19.6}, "structure": {"cell": {"a": 4.535, "c": 13.173}, "sites": [["Sc", "8g", 0, 0.5, 0.1267], ["Ir", "2a", 0, 0, 0], ["Ir", "4e", 0, 0, 0.2513], ["Zn", "2b", 0, 0, 0.5]], "relaxed_in": "r²SCAN", "starting_structure": "a calculated one from the Alexandria database"}, "ground_state": {"method": "r²SCAN", "program": "dft", "energy_above_hull_meV_per_atom": 15, "magnetic_order": "none"}, "notes_on_the_results": {"notes": ["The plasma frequency is 3.54 eV in the ab plane and 3.94 along c, with a root mean square of 3.68. On their own k-mesh, these sums have 0.41 states per eV and atom at the Fermi level.", "The resistivity times λ is 19.6 × 10⁻¹⁶ Ω m² in the ab plane and 15.7 along c, with a harmonic mean of 18.1.", "The remaining notes are on the crystal's structure and ground state.", "The crystal lies 15 meV per atom above another structure of this formula, one built by analogy with a form of Sc₄Pt₃Zn, in space group R-3m."]}, "run_times": {"this_property": ["r²SCAN single point with band energies, 2 runs (8 atoms, 400 k-points): 13 s (bands at 65 k-points) and 19 s (bands at 153 k-points) on 4 vCPUs (AMD EPYC).", "r²SCAN single point with band energies (8 atoms, 400 k-points, bands at 320 k-points): 14 s on 16 vCPUs (AMD EPYC).", "BoltzTraP2, band interpolation and Boltzmann transport, 2 runs (8 atoms, 6 bands): 6 s (65 irreducible k-points) and 7 s (153 irreducible k-points) on 4 vCPUs (AMD EPYC).", "Together these used 6.7 vCPU-minutes."]}}